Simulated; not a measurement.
{"formula": "SnGeF6", "space_group": "Fm-3m", "property": "electronic permittivity and Born charges", "method": {"name": "HSE06 perturbation theory, with the ions held, on the structure from r²SCAN", "program": "dft", "known_error": "In our tests of HSE06 on 19 crystals without moments, the electronic permittivity was typically 2% from the measured one, and at worst 35% too low."}, "notes": ["The indices and the reflectance, at normal incidence, hold well below the gap and above the vibrations, and the polarisability is by Clausius and Mossotti's relation.", "Tensors have x along a and y in the plane of a and b, and a Born tensor is that of the atom at its site's listed position, with a row for each direction of the field.", "The values leave out spin–orbit coupling.", "The remaining notes are on the crystal's structure and ground state.", "The gap of a halide in r²SCAN is typically 25 to 35% too narrow, by our tests."], "caution": "Some of these results are doubtful; see the notes after them.", "values": {"electronic_permittivity": 2.24, "refractive_index": 1.5, "principal_refractive_indices": [1.496, 1.496, 1.496], "birefringence": 0.0, "reflectance_below_the_gap": 0.04, "electronic_polarisability_Å3_per_formula_unit": 10.3, "electronic_permittivity_tensor": [[2.24, 0, 0], [0, 2.24, 0], [0, 0, 2.24]], "born_charges_e": [{"site": "Sn", "mean": 3.19}, {"site": "Ge", "mean": 4.37}, {"site": "F", "mean": -1.26, "tensor": [[-2.51, 0, 0], [0, -0.64, 0], [0, 0, -0.64]]}]}, "structure": {"cell": {"a": 8.378}, "sites": [["Sn", "4a", 0, 0, 0], ["Ge", "4b", 0.5, 0.5, 0.5], ["F", "24e", 0.2845, 0, 0]], "relaxed_in": "r²SCAN", "starting_structure": "a calculated one, made by putting other elements into a structure from the Materials Project or the Crystallography Open Database and relaxing it with the learned potential PET-OMat"}, "ground_state": {"method": "r²SCAN", "program": "dft", "energy_above_hull_meV_per_atom": 51, "magnetic_order": "none"}, "notes_on_the_results": {"notes": ["The structure's stability wasn't tested in HSE06. In r²SCAN a vibration at Γ is imaginary, at 42i cm⁻¹.", "The remaining notes are on the crystal's structure and ground state.", "The crystal lies 51 meV per atom above another structure of this formula, one from Alexandria in space group C2/c."]}, "run_times": {"this_property": ["HSE06 single point (8 atoms, 16 k-points): 6 s on 16 vCPUs (Intel Xeon).", "HSE06 DFPT permittivity and Born charges with their ground state (8 atoms, 16 k-points, 32-point k-mesh for the field's response in a reduced basis, 384-point k-mesh for the sum of the electric susceptibility, 2×2×2 k-mesh for the exact exchange in that response): 4.6 min on 16 vCPUs (Intel Xeon).", "Together these used 75 vCPU-minutes."]}}